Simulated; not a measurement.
{"formula": "Sr3Ga3N5", "space_group": "P-1", "property": "Seebeck coefficient against doping and temperature", "of": {"carriers": "holes"}, "method": {"name": "Boltzmann equation at a constant relaxation time, on HSE06's bands with spin–orbit coupling, as our own script fitted them to its levels and r²SCAN's", "program": "The DFT code and BoltzTraP2 26.3.1"}, "notes": ["BoltzTraP2 interpolated the bands from 250 k-points that symmetry leaves distinct, and misses further points near the edges by about 1 meV.", "Each mass is that of one parabolic band with as many holes and the same conductivity or Seebeck coefficient.", "The values without an axis are for grains of all orientations side by side. In so low a symmetry the axes are the conductivity's principal ones, which are found anew at each doping and temperature.", "While one sign of carrier conducts, the coefficient depends on how the relaxation time changes with energy, and not on its length. The second set of values has scattering in proportion to the density of states, which in doped crystals missed measurements by more, nearly always falling short, and sometimes had the wrong sign.", "The highest power factor is sought among the dopings of 10¹⁷ to 10²¹ per cm³ that give the coefficient the carriers' own sign, and leave the Fermi level within 0.5 eV of the gap.", "Doping only moves the Fermi level in the static crystal's bands, which is crude at 10²¹ per cm³. Phonon drag and polarons are left out, and whether the crystal can be so doped or so heated isn't calculated.", "The remaining notes are on the crystal's structure and ground state.", "The gap in r²SCAN is typically 20 to 30% too narrow, by our tests."], "caution": "Some of these results are doubtful; see the notes after them.", "structure": {"cell": {"a": 5.932, "b": 7.212, "c": 8.684, "alpha": 108.36, "beta": 103.6, "gamma": 95.27}, "sites": [["Sr", "2i", 0.1564, 0.1548, 0.2025], ["Sr", "2i", 0.1682, 0.3623, 0.8733], ["Sr", "2i", 0.3184, 0.911, 0.6087], ["Ga", "2i", 0.2088, 0.455, 0.5686], ["Ga", "2i", 0.3776, 0.6212, 0.2845], ["Ga", "2i", 0.4088, 0.8159, 0.973], ["N", "2i", 0.1139, 0.5525, 0.3816], ["N", "2i", 0.2459, 0.723, 0.11], ["N", "2i", 0.2658, 0.0267, 0.9061], ["N", "2i", 0.3389, 0.2131, 0.5272], ["N", "2i", 0.4553, 0.6095, 0.7771]], "relaxed_in": "r²SCAN", "starting_structure": "a measured one from the Crystallography Open Database"}, "values": {"net_doping_per_cm3": [1e+18, 1e+19, 1e+20, 1e+21], "seebeck_coefficient_microvolt_per_K": {"300 K": [584, 387, 205, 59], "600 K": [685, 487, 292, 118], "900 K": [744, 546, 349, 164]}, "seebeck_coefficient_with_scattering_by_density_of_states_microvolt_per_K": {"300 K": [491, 296, 127, 16], "600 K": [608, 411, 219, 51], "900 K": [672, 474, 278, 92]}, "seebeck_coefficient_by_axis_microvolt_per_K": {"best conducting": {"300 K": [578, 382, 200, 47], "600 K": [671, 473, 278, 98], "900 K": [725, 527, 329, 143]}, "second": {"300 K": [598, 402, 218, 72], "600 K": [703, 505, 310, 133], "900 K": [759, 561, 364, 175]}, "third": {"300 K": [582, 385, 200, 104], "600 K": [727, 529, 339, 191], "900 K": [812, 614, 419, 237]}}, "conductivity_over_relaxation_time_1e18_per_ohm_m_s": {"300 K": [0.021, 0.21, 1.9, 13], "600 K": [0.014, 0.14, 1.4, 10], "900 K": [0.0097, 0.097, 0.95, 7.7]}, "conductivity_over_relaxation_time_by_axis_1e18_per_ohm_m_s": {"best conducting": {"300 K": [0.042, 0.42, 3.8, 24], "600 K": [0.027, 0.27, 2.5, 18], "900 K": [0.017, 0.17, 1.6, 12]}, "second": {"300 K": [0.017, 0.17, 1.6, 13], "600 K": [0.013, 0.13, 1.3, 11], "900 K": [0.0098, 0.098, 0.97, 8.2]}, "third": {"300 K": [0.0039, 0.038, 0.34, 2.5], "600 K": [0.0029, 0.029, 0.28, 2.6], "900 K": [0.0026, 0.026, 0.26, 2.5]}}, "fermi_level_below_the_valence_band_top_eV": {"300 K": [-0.11, -0.05, 0.02, 0.14], "600 K": [-0.29, -0.17, -0.05, 0.11], "900 K": [-0.5, -0.32, -0.14, 0.06]}, "conductivity_mass_in_electron_masses": {"300 K": [1.3, 1.3, 1.5, 2.1], "600 K": [2.0, 2.0, 2.0, 2.7], "900 K": [2.9, 2.9, 3.0, 3.7]}, "seebeck_mass_in_electron_masses": {"300 K": [2.0, 2.0, 2.2, 2.0], "600 K": [2.2, 2.2, 2.2, 2.2], "900 K": [2.3, 2.3, 2.3, 2.3]}, "highest_power_factor_over_relaxation_time_1e10_W_per_m_K2_s": {"300 K": 8.9, "600 K": 17, "900 K": 21}, "doping_at_that_power_factor_per_cm3": {"300 K": 2e+20, "600 K": 4e+20, "900 K": 8e+20}, "seebeck_coefficient_at_that_power_factor_microvolt_per_K": {"300 K": 149, "600 K": 174, "900 K": 181}, "gap_of_these_bands_eV": 2.56}, "ground_state": {"method": "r²SCAN", "program": "dft", "energy_above_hull_meV_per_atom": 0, "magnetic_order": "none"}, "notes_on_the_results": {"notes": ["The bands are r²SCAN's, corrected by a fit to HSE06's own levels at 37 k-points. Near the edges the fit misses a point that is left out of it by about 4 meV, on average.", "The bands have a gap of 2.56 eV, against a gap of 1.89 eV in r²SCAN with spin–orbit coupling.", "Within 0.3 eV of their top, the valence bands have maxima at Γ (one valley) and at Γ (one valley, 0.22 eV lower)."], "on_the_method": {"known_error": "In our only tests with gaps over 1 eV in r²SCAN, on three oxides and TiCoSb, whose gaps reach 2.2 eV, it fell short of all 14 measured coefficients, typically by a third."}}, "run_times": {"this_property": ["r²SCAN+SOC single point with band energies, 6 runs (22 atoms, 36 k-points): from 25 s (bands at 7 k-points) to 77 s (bands at 71 k-points) on 16 vCPUs (AMD EPYC), summing to 5.7 min.", "Gaussian-process model of a hybrid's correction to the bands, 3 runs: 2 to 3 s each on 4 vCPUs, summing to 7 s.", "HSE06+SOC single point with band energies, 3 runs (22 atoms, 12 k-points, light settings): from 1.7 min (bands at 9 k-points) to 2.8 min (bands at 12 k-points) on 32 vCPUs (AMD EPYC), summing to 6.5 min.", "BoltzTraP2, band interpolation and Boltzmann transport (22 atoms, 12 bands, 250 irreducible k-points): 10 s on 4 vCPUs (AMD EPYC).", "BoltzTraP2, band interpolation and search for valleys (22 atoms, 12 bands, 250 irreducible k-points): 5 s on 4 vCPUs (AMD EPYC).", "Together these used 5.0 vCPU-hours."]}}